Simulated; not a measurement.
{"formula": "Ca10(PO4)6S", "space_group": "P-3", "property": "refractive index and optical absorption", "method": {"name": "r²SCAN by independent particles, moved to HSE06's gap, without excitons, local fields, phonons or spin–orbit coupling", "program": "dft", "known_error": "In our tests on 54 crystals with direct gaps over 1.2 eV, it missed the refractive index measured below the gap by 3% on average, while Abbe numbers were about a quarter too high, and absorption near the edge was often only half the measured."}, "notes": ["The remaining notes are on the crystal's structure and ground state.", "The gap in r²SCAN is typically 20 to 30% too narrow, by our tests."], "structure": {"cell": {"a": 9.455, "c": 6.817}, "sites": [["Ca", "2d", "1/3", "2/3", 0.0137], ["Ca", "2d", "1/3", "2/3", 0.521], ["Ca", "6g", -0.0105, 0.2467, 0.2453], ["P", "6g", 0.0285, 0.6294, 0.2528], ["O", "6g", 0.069, 0.7632, 0.4076], ["O", "6g", 0.1006, 0.7138, 0.0557], ["O", "6g", 0.1153, 0.5314, 0.301], ["O", "6g", 0.1579, 0.4832, 0.7564], ["S", "1a", 0, 0, 0]], "relaxed_in": "r²SCAN", "starting_structure": "a calculated one from the Materials Project"}, "values": {"refractive_index_at_long_wavelengths": 1.71, "electronic_permittivity": 2.94, "refractive_index_at_589_nm": 1.73, "refractive_index_at_589_nm_by_polarisation": {"across c": 1.73, "along c": 1.74}, "birefringence_at_long_wavelengths": 0.01, "birefringence_at_589_nm": 0.012, "abbe_number": 55, "onset_of_direct_absorption_at_1_per_μm_eV": 5.85, "onset_above_band_gap_eV": 0.65, "onset_of_direct_absorption_at_10_per_μm_eV": 5.96, "direct_absorption_at_589_nm_per_μm": 0, "efficiency_of_an_ideal_solar_cell_0.5_μm_thick_by_direct_absorption_percent": 0.0}, "ground_state": {"method": "r²SCAN", "program": "dft", "energy_above_hull_meV_per_atom": 0, "magnetic_order": "none"}, "notes_on_the_results": {"notes": ["Every transition is moved up by 0.85 eV, which makes the least direct gap 5.20 eV, as in HSE06. That is also its band gap.", "The transition across r²SCAN's least direct gap, at Γ, is weak: its Kane energy 2|p|²/m is 0.06 eV, as a mean over polarisations (0.09 across c and 0.00 along c). That is summed over the 2 transitions within about 0.03 eV of the lowest. The first transition at that point whose mean Kane energy is 1 eV or more lies 0.65 eV higher.", "Direct absorption that is under 1 per μm, but can still matter in a thick piece, begins at the least direct gap of 5.20 eV.", "Some polarisation reaches 1 per μm at 5.83 eV, and at 6.56 eV all of them do, a spread of 0.73 eV. By axis, it is first reached at 6.56 eV across c and 5.83 eV along c.", "Up to 12 eV, the mean ε₂, smoothed by 0.1 eV, has peaks of 0.53 at 6.0 eV, 1.3 at 6.7 eV, 3.4 at 10.3 eV and 3.4 at 11.0 eV.", "The onsets share the error of HSE06's gap. In our tests on crystals other than halides to which it gave 4 to 6 eV, HSE06 missed 14 measured band gaps by 0.4 eV on average, nearly always too narrow, and 28 edges of absorption by as much, either way."]}, "run_times": {"this_property": ["HSE06 single point with band energies (41 atoms, 12 k-points, bands at 2 k-points): 39 s on 16 vCPUs (AMD EPYC).", "r²SCAN single point with independent-particle optics (41 atoms, 36 k-points, 306 bands, k·p interpolation between the k-points): 62 s on 16 vCPUs (AMD EPYC).", "r²SCAN single point with independent-particle optics (41 atoms, 36 k-points, 1 k-point for the optics, 118 empty bands): 22 s on 16 vCPUs (AMD EPYC).", "Together these used 33 vCPU-minutes."]}}